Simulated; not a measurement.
{"film": "amorphous In–Zn oxide (In:Zn = 1:2)", "defect": "one added H", "series": "Added H atoms in amorphous In–Zn oxide (In:Zn = 1:2), from site to site", "method": "Plane-wave PAW DFT in our DFT code, at the one k-point (¼, ¼, ¼) and at the film's own fixed lattice. r²SCAN found the structures, with the middle of a smooth cutoff at 330 eV in the searches and then at 540 eV. HSE06, DD-PBE0 and HISS are single points at those structures, at 510 eV. DD-PBE0 has 1/ε∞ = 0.249 of exact exchange, by the film's calculated ε∞, and HISS is a double range-separated hybrid. An even number of electrons was relaxed without spin, and then tested for a lower magnetic state in r²SCAN, but in the hybrids only at saddles with a narrow gap. \"HSE06, relaxed\" is no single point, but has each structure converged again in HSE06. At each charge DFT relaxed starting structures about the site, and for a full shell that stayed there a learned potential proposed more. The lowest form at the site was taken, which needn't be the lowest in the cell. Where hops were searched, it then settled, step by step, into any lower minimum that it reaches with its electrons kept, either over less than 0.2 eV or, if that minimum is no hop away, by a way no higher than its lowest hop. Values are for the settled form unless they say otherwise. H was searched throughout one sphere, of radius 3.5 Å about an O, so its forms lie at different places. At +1 it's a hydroxyl. At −1 it was searched as H⁻ on metal, and separately as a hydroxyl beside two electrons that metals trap within 4.2 Å of the H, and a level takes the lower of those in each method unless it says otherwise. That second search mostly began by drawing two metals together as the O between them made way. It had no learned potential, hops or settling, so how fast its form arises is unknown, and charge 0 wasn't started from it. A formation energy has the Fermi level at the conduction edge, counts O from ½O₂ and H from ½H₂ at rest, and has Kumagai and Oba's correction for a charge's images. A level (q/q′) is the Fermi level at which those charges tie. Levels are counted from the same method's conduction edge in the perfect cell, with its atoms at rest, so a negative one is in the gap and a positive one in the band. That edge is at Γ, from a 2×2×2 mesh. Electrons that spread over more than a quarter of the atoms are the band's, and give no value. Atoms' shares and charges, lengths and harmonic wavenumbers are r²SCAN's. A free energy adds the ideal gas and three modes for each atom that comes or goes, and no other change in the film's vibrations or edges. To see whether the glass itself had relaxed, each full shell's form was undone, with any missing O put back in the best of up to 25 holes. A form one hop away wasn't, and may include such a gain. It's the end of one of the lowest few hops, and others may end lower. In, Ga and Zn count as bonded to O within 2.65, 2.35 and 2.5 Å, and to H within 2.45, 2.2 and 2.25. A bond to O is broken or made if it passes that by 0.15 Å on both sides. Coordinates are in Å from the O, the vacant site, the H or the middle of two H.", "film's_making": "The film is modelled by 7 cubic, periodic and stoichiometric cells of 156 atoms, with no surface and no hydrogen of their own. A learned potential cooled each from a melt, at 10 K/ps from 1,900 to 700 K, at no pressure. 1 more of this film's cells was dropped for beginning to crystallise. r²SCAN relaxed the cells to zero pressure, though a cube keeps a shear stress of about 1 GPa, and aged them: it put a vacancy (neutral, and +2) or a proton at each O, or a hydride beside each metal atom, relaxed, undid that and relaxed again, and kept any form that was over 0.04 eV lower with no O–O or metal–metal bond. A wider search can still find lower ones. A sputtered or ALD film isn't made so, and its structure may differ.", "known_errors": "At 34 sites r²SCAN's search was repeated with twice the effort and another seed. Of their 60 forms, 49 kept their energy within 0.05 eV. Seven came out lower, by up to 0.4 eV (about 30% of r²SCAN's gap), and four higher, by up to 0.75. Forms in five compositions were relaxed again in cells eight times as large, in r²SCAN at the lower cutoff and with no new search. Some bare vacancies then gave their electrons to the band, and fell by 0.4 to 1.5 eV (30% of r²SCAN's gap or more), so the small cell can hold forms that a film wouldn't. They were all three neutral ones whose filled level lay within 0.3 eV of the conduction edge, three of 13 from there to 0.7, and seven of nine at +1 within 0.6, but none of 13 deeper forms. With electrons kept at the defect, 39 levels moved by 0.05 eV (root mean square; 4% of that gap), and 81 formation energies by 0.06, but 20 others, in which more than five atoms move over 0.5 Å, by 0.18 (15%). At the same structures, 16 r²SCAN levels differed in VASP by 0.04 eV, and 40 formation energies by 0.07 (root mean squares; 3 and 5% of the gap). From each method's conduction edge, 29 levels lay on average 0.57 eV higher in r²SCAN than in the RPA with G₀W₀'s edge, and 0.40 higher in HSE06 (19 and 14% of G₀W₀'s gap). DD-PBE0's and HISS's differed from the RPA's by 2 and 5% of it (root mean squares), though their gaps are 17% wider. Those tests were made before the hydroxyl was searched at −1. With about twice the starts its energy stayed within 0.05 eV at 17 of 24 sites, fell at six, by up to 0.3 eV (about 25% of r²SCAN's gap), and rose at one, by 0.4. A site then also starts from the whole cell's other minima, which lowered about one in eight, by a median of 0.3 eV and up to 1.2. Others may be missed by as much. In cells eight times as large, 20 forms with two electrons trapped beside one H were relaxed again too. Five of the nine whose filled level lay over r²SCAN's conduction edge or within 0.3 eV of it gave them to the band, but none of 11 deeper ones. With their electrons kept, their levels moved by 0.05 eV (root mean square; 3% of r²SCAN's gap). With the hydroxyl, 13 r²SCAN levels differed in VASP by 0.02 eV (2% of the gap), and 11 lay on average 0.57 eV over the RPA's, HSE06's 0.36 over, DD-PBE0's 0.04 under and HISS's 0.06 over (19, 12, 1 and 2% of G₀W₀'s gap). The correction for images puts its whole charge at the H, which by a model of two point charges lowers its level by about 0.02 eV.", "lab_check": "We found no measured thermodynamic level or formation energy of this defect in an amorphous film, so those and their trends with composition are unchecked. r²SCAN and HSE06 make H a shallow donor in crystalline ZnO, In₂O₃ and β-Ga₂O₃, as H or muonium is observed to be, while DD-PBE0 and HISS put its (+1/−1) level 0.3 eV under β-Ga₂O₃'s conduction edge. In dense amorphous InGaZnO₄ each method makes the lowest H⁺ stabler than the lowest H⁻ up to the conduction edge, in all eight cells, and in HSE06 no neutral atom was stable at any of 58 sites, as measured carriers and muons imply. A hydroxyl beside two trapped electrons, which was searched after that check, is stabler than the cell's lowest H⁺ at the edge in one of them in DD-PBE0 and HISS, and in none in r²SCAN or HSE06. With no bar set, H⁻'s filled level there (at the 50 or so sites where it stood out from the valence band) was on average 27% shallower in HSE06 than a measured state that grows with H but may be OH's, and 3 to 6% deeper in HISS and DD-PBE0. Five of hydrogen's harmonic wavenumbers in crystalline ZnO and In₂O₃ were 5.3% from measured ones in r²SCAN (root mean square, with the stretches' anharmonicity taken out), which just misses our bar of 5%. HSE06's gap of amorphous InGaZnO₄ is 21% under measured ones, and DD-PBE0's and HISS's are 8 to 9% over.", "cell": {"atoms": "In24 Zn48 O84", "side_Å": 12.44, "film's_density_g/cm³": 6.17}, "site": "cell 3, site 80, an O that was chosen at random, apart from its cell's others", "cell's_gap_eV": {"r²SCAN": 0.9, "HSE06": 1.99, "DD-PBE0": 2.67, "HISS": 2.89, "HSE06, relaxed": 2.07}, "calculated_static_permittivity_in_the_correction": 14.1, "charges": [{"charge": "+1", "starting_structures": "46, of which 9 went to another place or bonding", "hydrogen_is": "a hydroxyl", "hydrogen": [{"nearest_O_Å": 0.986, "next_O_Å": 1.74, "between_those_O_Å": 2.7, "nearest_O's_metals": "Zn at 1.99 Å (4 O), Zn at 2.03 Å (4 O), Zn at 2.12 Å (6 O)", "Bader_charge_e": 0.59}], "from_the_chosen_site_Å": 4.12, "film's_change": {"furthest_move": "In by 0.41 Å", "bonds_broken": "2 In–O", "bonds_made": "1 Zn–O"}, "atoms_within_3.5_Å_xyz": "H 0.00 0.00 0.00; O 0.07 -0.94 0.28; O -0.34 1.44 -0.92; Zn 2.06 -1.08 0.21; Zn 0.50 0.36 -2.33; In -2.41 0.26 -0.38; O 0.19 1.45 2.05; Zn -0.41 -0.85 2.35; Zn -0.45 -2.23 -1.20; In 1.27 2.38 0.31; O 2.14 -0.67 -1.70; O 2.60 0.71 0.84; O -2.35 -0.62 1.64; O -2.33 -2.03 -0.84; O -0.29 -1.33 -3.05", "H's_wavenumbers_cm⁻¹": [3265, 1107, 956], "formation_energy_eV": {"r²SCAN": -1.04, "HSE06": -0.91, "DD-PBE0": -0.62, "HISS": -0.59, "HSE06, relaxed": -0.9}, "of_which_the_images'_correction_in_r²SCAN_eV": 0.1, "to_add_for_a_free_energy_eV": {"for its H, against 0.05 bar of H₂": {"100 °C": 0.45, "250 °C": 0.57}}}, {"charge": "0", "searched_without": "any start from the hydroxyl beside trapped electrons, which with one electron may be a form too, and the lowest", "starting_structures": "2, of which 2 gave electrons to the conduction band", "no_form": "r²SCAN found none here, and the hybrids weren't tried."}, {"charge": "−1", "searched_as": "H⁻ on metal", "starting_structures": "45, of which 7 went to another place or bonding and 4 gave electrons to the conduction band", "hydrogen_is": "H on metal", "hydrogen": [{"nearest_O_Å": 2.391, "its_metals": "Zn at 1.66 Å (3 O), Zn at 1.72 Å (5 O)", "Bader_charge_e": -0.41}], "from_the_chosen_site_Å": 2.79, "film's_change": {"furthest_move": "O by 1.49 Å", "move_over_0.5_Å": "1 O and 1 Zn", "bonds_broken": "1 In–O and 2 Zn–O", "bonds_made": "1 Zn–O"}, "atoms_within_3.5_Å_xyz": "H 0.00 0.00 0.00; Zn 1.19 -1.09 0.41; Zn 0.13 1.07 1.34; O -2.32 -0.37 -0.47; Zn -1.91 -1.38 1.17; O 2.22 -0.79 -1.22; Zn -2.08 1.54 -0.75; O -0.94 -0.42 2.52; O 1.82 -0.15 2.08; O 1.68 2.19 0.21; Zn 2.45 1.15 -1.16; Zn -1.64 -1.64 -1.81; O -1.95 1.97 1.32; O -0.80 2.62 -1.70; O 1.16 -2.94 0.99; O 0.06 -2.60 -2.14; Zn -0.18 1.51 -3.13; O -1.79 -3.00 0.01", "H's_wavenumbers_cm⁻¹": [1393, 1190, 674], "highest_filled_Kohn–Sham_level_with_over_8%_on_H,_where_near_or_over_the_valence_edge_eV": {"r²SCAN": -0.57, "HSE06": -1.54, "DD-PBE0": -2.21, "HISS": -2.34, "HSE06, relaxed": -1.6}, "formation_energy_eV": {"r²SCAN": 1.18, "HSE06": 0.96, "DD-PBE0": 0.65, "HISS": 0.34, "HSE06, relaxed": 0.93}, "of_which_the_images'_correction_in_r²SCAN_eV": 0.11, "to_add_for_a_free_energy_eV": {"for its H, against 0.05 bar of H₂": {"100 °C": 0.32}}}, {"charge": "−1", "searched_as": "a hydroxyl beside two trapped electrons", "starting_structures": "88, of which 17 went to another place or bonding, 48 gave electrons to the conduction band and 2 trapped their charge elsewhere in the film", "hydrogen_is": "a hydroxyl", "hydrogen": [{"nearest_O_Å": 1.003, "next_O_Å": 1.62, "between_those_O_Å": 2.61, "nearest_O's_metals": "Zn at 1.98 Å (4 O), Zn at 2.07 Å (4 O), Zn at 2.08 Å (4 O)", "Bader_charge_e": 0.6}], "trapped_electrons": {"of_the_highest_filled_level": "In with 4 O has 24% (and gains 0.72 e), In with 5 O has 5% (and gains 0.13 e)", "closest_of_those_metals": "In–In at 3.16 Å, against 3.44 in the perfect film"}, "from_the_chosen_site_Å": 2.98, "film's_change": {"furthest_move": "O by 1.35 Å", "move_over_0.5_Å": "2 O and 1 Zn", "bonds_broken": "1 In–O and 1 Zn–O", "bonds_made": "1 Zn–O"}, "atoms_within_3.5_Å_xyz": "H 0.00 0.00 0.00; O -0.06 -0.95 -0.32; O 0.28 1.57 0.29; Zn -0.36 1.51 -1.59; Zn 1.98 -1.33 -0.29; Zn -0.35 -1.95 1.48; Zn -0.60 1.18 2.17; Zn -1.18 -1.44 -1.88; O -0.50 -0.61 2.85; O 1.65 -1.92 1.55; O -2.18 1.76 1.21; O 2.94 0.26 -0.82; Zn -3.01 0.78 -0.22; In 2.47 1.96 0.52; O 1.05 1.54 -2.82; Zn -1.04 3.24 0.21; O -2.99 -0.74 -1.49; O -2.23 1.87 -1.80", "H's_wavenumbers_cm⁻¹": [2902, 1199, 1019], "trapped_electrons'_Kohn–Sham_level_eV": {"r²SCAN": 0.28, "HSE06": -0.12, "DD-PBE0": -0.74, "HISS": -0.44, "HSE06, relaxed": -0.29}, "formation_energy_eV": {"r²SCAN": 1.2, "HSE06": 1.0, "DD-PBE0": 0.71, "HISS": 0.88, "HSE06, relaxed": 0.97}, "of_which_the_images'_correction_in_r²SCAN_eV": 0.05, "relaxed_at_+1,_in_r²SCAN_at_the_lower_cutoff": {"over_the_form_given_at_+1_eV": 1.5, "film's_furthest_atom_from_its_first_place_Å": 1.17}}], "level_(+1/−1)_from_the_conduction_edge_eV": {"r²SCAN": 1.11, "HSE06": 0.94, "DD-PBE0": 0.63, "HISS": 0.46, "HSE06, relaxed": 0.91}, "that_level_with_each_form_at_−1_eV": {"searched as H⁻ on metal": {"r²SCAN": 1.11, "HSE06": 0.94, "DD-PBE0": 0.63, "HISS": 0.46, "HSE06, relaxed": 0.91}, "searched as a hydroxyl beside two trapped electrons": {"r²SCAN": 1.12, "HSE06": 0.96, "DD-PBE0": 0.67, "HISS": 0.73, "HSE06, relaxed": 0.93}}, "stable_charge_at_the_conduction_edge,_before_any_hop": {"r²SCAN": "+1", "HSE06": "+1", "DD-PBE0": "+1", "HISS": "+1", "HSE06, relaxed": "+1"}, "those_methods_agree_on_it": true, "notes": ["At charge +1, it settled outside the places or the bonding that were searched, and the values are for where it went.", "In the first form at −1, the film doesn't go back once the defect is undone, but in r²SCAN stays 0.33 eV over where it began.", "In the second form at −1, in r²SCAN, HSE06 and relaxed HSE06, the highest filled level lies over the conduction edge or within 0.3 eV of it, so in a larger cell the band may take its electrons.", "In the second form at −1, the film doesn't go back once the defect is undone, but in r²SCAN stays 0.73 eV over where it began."], "note_on_the_runs": "A run of rough relaxations has up to four, with the time of all and the steps of the longest.", "run_times": ["rough r²SCAN relaxations of a search, in our DFT code, 27 runs (156 to 157 atoms): 36 to 391 s each on 8 vCPUs (AMD EPYC).", "relaxations with a learned potential, and not DFT, 2 runs (157 atoms): 5 to 6 s each on one shared H100.", "rough r²SCAN relaxations of a search, in our DFT code, 27 runs (156 to 157 atoms): 66 to 2,445 s each on 4 vCPUs (AMD EPYC, Intel Xeon).", "r²SCAN relaxation and single point, in our DFT code, 6 runs (156 to 157 atoms): 125 to 487 s each on 8 vCPUs (AMD EPYC, Intel Xeon).", "single points in HSE06, DD-PBE0, HISS, with the search for lower states, in our DFT code, 2 runs (157 atoms): 58 to 63 s each on one H100.", "HSE06 relaxation and single point, in our DFT code, 2 runs (157 atoms): 312 to 969 s each on 16 vCPUs (AMD EPYC, Intel Xeon).", "r²SCAN force constants by finite differences, in our DFT code, 3 runs (157 atoms): 256 to 710 s each on 8 vCPUs (AMD EPYC, Intel Xeon).", "single points in HSE06, DD-PBE0, HISS, with the search for lower states, in our DFT code (157 atoms): 598 s on 16 vCPUs (AMD EPYC).", "the molecule H₂ in each method, in our DFT code (2 atoms): 80 s on one H200.", "HSE06 relaxation and single point, in our DFT code (157 atoms): 22 s on one H100.", "single points in HSE06, DD-PBE0, HISS, with the search for lower states, in our DFT code (156 atoms): 35 s on one H200.", "HSE06 relaxation and single point, in our DFT code (156 atoms): 18 s on one H200.", "single points in r²SCAN, HSE06, DD-PBE0, HISS, with the search for lower states, in our DFT code (156 atoms): 93 s on one H200.", "single points in HSE06, with the search for lower states, in our DFT code (156 atoms): 37 s on one H200."]}